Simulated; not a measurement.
{"formula": "GaSi3C3N", "space_group": "Pm", "property": "relaxed structure and formation energy", "method": {"name": "r²SCAN", "program": "dft", "known_error": "On alloys and other crystals with few anions or none in our tests, it missed measured formation enthalpies by 0.05 eV per atom and volumes by 1.5% on average. Its competing phases and elements may have used any of our builds. Put on one zero, their energies agreed within 0.13 meV per atom in nine of ten, but about one magnetic run in fifty ended in another state."}, "notes": ["A learned potential took the relaxation's first steps, and DFT finished it. No distortion of lower symmetry was looked for, except any that an order of spins or orbitals brings, so the crystal may be unstable against one.", "The hull is built from a list of measured and predicted phases of these elements, in the same method. Most of those were relaxed by a learned potential and then loosely by DFT, which in a few left the potential's cell as it was.", "A label such as Si1 counts that element's sites, in the structure's order.", "Our list of phases has no other structure of this formula, so none was compared.", "The relaxed crystal is itself among the listed phases, one from the Materials Project.", "The gap in r²SCAN is typically 20 to 30% too narrow, by our tests."], "values": {"formation_energy_eV_per_atom": -0.406, "energy_above_hull_meV_per_atom": 43, "cohesive_energy_eV_per_atom": 5.97, "band_gap_eV": 3.03, "gap_is_direct": false, "least_direct_gap_eV": 3.63, "density_g_per_cm3": 4.03, "volume_Å3_per_atom": 10.52, "magnetic_order": "none", "dimensions_of_bonding": 3, "is_polar": true, "nearest_neighbours_Å": {"Si–N": 1.79, "Si–C": 1.86, "Ga–N": 1.99}, "neighbours": {"Ga": "2 N at 1.99 Å and 2 C at 1.99 and 2.01 Å [GaN₂C₂ tetrahedron, angles 102 to 111°]", "Si1": "4 C (2 at 1.88 and 2 at 1.90 Å) [SiC₄ tetrahedron]", "Si2 and Si3": "1 N at 1.79 to 1.82 Å and 3 C at 1.86 to 1.90 Å [SiNC₃ tetrahedron, angles 106 to 112°]", "C1 and C2": "3 Si at 1.86 to 1.88 Å and 1 Ga at 1.99 to 2.01 Å", "C3": "4 Si (1 at 1.89 and 3 at 1.90 Å)", "N": "2 Si at 1.79 and 1.82 Å and 2 Ga at 1.99 Å"}, "shortest_distances_of_other_pairs_Å": {"Si–Si": 3.03, "Ga–Si": 3.08, "Ga–Ga": 3.09}, "lowest_mixture_of_other_formulas": [{"formula": "SiC", "space_group": "P6_3mc", "share_of_atoms": 0.562, "formation_energy_eV_per_atom": -0.3, "structure_is_from": "the Materials Project"}, {"formula": "Si3N4", "space_group": "P6_3/m", "share_of_atoms": 0.219, "formation_energy_eV_per_atom": -1.283, "structure_is_from": "the Materials Project"}, {"formula": "Ga", "share_of_atoms": 0.125}, {"formula": "C", "share_of_atoms": 0.094}], "energy_above_that_mixture_meV_per_atom": 43}, "structure": {"cell": {"a": 5.072, "b": 3.092, "c": 5.364, "beta": 90.24}, "sites": [["Ga", "1a", 0, 0, 0], ["Si", "1a", 0.4933, 0, 0.6675], ["Si", "1b", 0.5005, 0.5, 0.1738], ["Si", "1b", 0.9893, 0.5, 0.5014], ["C", "1a", 0.3956, 0, 0.0061], ["C", "1a", 0.8629, 0, 0.652], ["C", "1b", 0.3637, 0.5, 0.5009], ["N", "1b", 0.8582, 0.5, 0.1903]], "relaxed_in": "r²SCAN", "before_relaxation": {"source": "a calculated one from the Alexandria database", "space_group": "Pm", "cell": {"a": 5.105, "b": 3.112, "c": 5.4, "beta": 90.25}, "sites": [["Ga", "1a", 0, 0, 0], ["Si", "1a", 0.4928, 0, 0.6678], ["Si", "1b", 0.4998, 0.5, 0.1743], ["Si", "1b", 0.9888, 0.5, 0.5019], ["C", "1a", 0.3958, 0, 0.0062], ["C", "1a", 0.8623, 0, 0.652], ["C", "1b", 0.3631, 0.5, 0.5014], ["N", "1b", 0.8575, 0.5, 0.1911]]}}, "notes_on_the_results": {"notes": ["Through its 2 C and 2 N, Ga shares corners with 2 Ga (Ga–N–Ga 102°) and 10 Si. Through its 4 C, Si1 shares corners with 2 Ga and 10 Si (Si–C–Si 108 to 113°). Through their 3 C and 1 N, Si2 and Si3 each share corners with 4 Ga and 8 Si (Si–N/C–Si 108 to 114°).", "The formation energy is relative to α-Ga, diamond Si, graphite and N₂ molecules.", "No moments survive from a start with parallel spins.", "The band gap is indirect, from Γ to a point near k = (0.38, 0.5, −0.5). The least direct gap lies at Γ. Here k is in the reciprocal axes of the conventional cell."]}, "run_times": {"relaxation_and_ground_state": ["The learned potential PET-MAD, first guess at the structure, which DFT may not use (8 atoms): 11 s on 4 vCPUs (AMD EPYC).", "r²SCAN single point, 2 runs (8 atoms): 8 s (108 k-points, spin-polarised) and 12 s (450 k-points) on 4 vCPUs.", "r²SCAN relaxation (8 atoms, 108 k-points, 5 steps): 9 s on 4 vCPUs (AMD EPYC).", "r²SCAN single point with band energies, 2 runs (8 atoms, 108 k-points): 7 s (bands at 22 k-points) and 12 s (bands at 195 k-points) on 4 vCPUs (AMD EPYC).", "Together these used 3.9 vCPU-minutes."]}}